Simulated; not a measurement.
{"formula": "BaSc2(SeO3)4", "space_group": "P-1", "property": "infrared spectrum", "method": {"name": "r²SCAN, from the harmonic vibrations at Γ and the Born charges", "program": "dft", "known_error": "In our tests of r²SCAN on 200 measured infrared and Raman lines of 41 crystals, half of the frequencies were within 1.6% and nine in ten within 7%, soft ones worst, but no intensity was compared with a measurement."}, "notes": ["By symmetry, the optical modes are 24Ag, seen in Raman spectra alone; and 30Au, seen in infrared spectra alone.", "The lines are at their harmonic, transverse frequencies. Stability away from Γ wasn't calculated. Intensities are areas, averaged over directions and for a mole of the formula as it's written. A relative one has the largest as 100, and is null where symmetry forbids the line. Only the main shares of the kinetic energy are given. A line with no motion named may still stretch bonds.", "The remaining notes are on the crystal's structure and ground state.", "The gap in r²SCAN is typically 20 to 30% too narrow, by our tests."], "caution": "Some of these results are doubtful; see the notes after them.", "structure": {"cell": {"a": 5.374, "b": 7.079, "c": 7.975, "alpha": 85.67, "beta": 89.52, "gamma": 85}, "sites": [["Ba", "1a", 0, 0, 0], ["Sc", "1b", 0, 0, 0.5], ["Sc", "1e", 0.5, 0.5, 0], ["Se", "2i", 0.0063, 0.5479, 0.735], ["Se", "2i", 0.4766, 0.1992, 0.687], ["O", "2i", 0.0231, 0.7119, 0.5721], ["O", "2i", 0.16, 0.6424, 0.8936], ["O", "2i", 0.2459, 0.9359, 0.2999], ["O", "2i", 0.2744, 0.03, 0.6782], ["O", "2i", 0.2976, 0.4155, 0.2095], ["O", "2i", 0.4368, 0.241, 0.895]], "relaxed_in": "r²SCAN", "starting_structure": "a calculated one from the Open Quantum Materials Database"}, "values": {"infrared_active_lines": 30, "strongest_line_cm-1": 701, "its_intensity_km_per_mol": 2269, "total_intensity_km_per_mol": 14863, "highest_polar_longitudinal_frequency_cm-1": 881, "lines": [{"frequency_cm-1": 34, "symmetry": "Au", "relative_intensity": 3, "raman_active": false, "kinetic_energy": "Ba 69%, O 17%"}, {"frequency_cm-1": 70, "symmetry": "Au", "relative_intensity": 2, "raman_active": false, "kinetic_energy": "Ba 56%, O 17%, Se 17%"}, {"frequency_cm-1": 74, "symmetry": "Au", "relative_intensity": 2, "raman_active": false, "kinetic_energy": "Ba 41%, Se 26%, O 23%"}, {"frequency_cm-1": 78, "symmetry": "Ag", "relative_intensity": null, "raman_active": true, "kinetic_energy": "Se 54%, O 46%", "motion": "shifts SeO₃ groups"}, {"frequency_cm-1": 88, "symmetry": "Au", "relative_intensity": 1, "raman_active": false, "kinetic_energy": "Se 44%, O 26%, Ba 19%", "motion": "shifts SeO₃ groups"}, {"frequency_cm-1": 97, "symmetry": "Au", "relative_intensity": 2, "raman_active": false, "kinetic_energy": "O 64%, Ba 16%", "motion": "turns SeO₃ groups"}, {"frequency_cm-1": 98, "symmetry": "Ag", "relative_intensity": null, "raman_active": true, "kinetic_energy": "O 74%, Se 26%", "motion": "turns SeO₃ groups"}, {"frequency_cm-1": 109, "symmetry": "Ag", "relative_intensity": null, "raman_active": true, "kinetic_energy": "Se 52%, O 48%", "motion": "shifts SeO₃ groups"}, {"frequency_cm-1": 118, "symmetry": "Au", "relative_intensity": 3, "raman_active": false, "kinetic_energy": "Se 54%, O 32%", "motion": "shifts SeO₃ groups"}, {"frequency_cm-1": 122, "symmetry": "Ag", "relative_intensity": null, "raman_active": true, "kinetic_energy": "Se 54%, O 46%", "motion": "shifts SeO₃ groups"}, {"frequency_cm-1": 127, "symmetry": "Ag", "relative_intensity": null, "raman_active": true, "kinetic_energy": "Se 63%, O 37%", "motion": "shifts SeO₃ groups"}, {"frequency_cm-1": 137, "symmetry": "Au", "relative_intensity": 1, "raman_active": false, "kinetic_energy": "Se 43%, O 36%, Sc 17%", "motion": "shifts SeO₃ groups"}, {"frequency_cm-1": 142, "symmetry": "Au", "relative_intensity": 2, "raman_active": false, "kinetic_energy": "O 60%, Se 31%", "motion": "turns SeO₃ groups"}, {"frequency_cm-1": 151, "symmetry": "Ag", "relative_intensity": null, "raman_active": true, "kinetic_energy": "Se 67%, O 33%", "motion": "shifts SeO₃ groups"}, {"frequency_cm-1": 158, "symmetry": "Au", "relative_intensity": 3, "raman_active": false, "kinetic_energy": "O 76%", "motion": "turns SeO₃ groups"}, {"frequency_cm-1": 164, "symmetry": "Ag", "relative_intensity": null, "raman_active": true, "kinetic_energy": "O 57%, Se 43%", "motion": "shifts SeO₃ groups"}, {"frequency_cm-1": 183, "symmetry": "Au", "relative_intensity": 2, "raman_active": false, "kinetic_energy": "O 76%", "motion": "turns SeO₃ groups"}, {"frequency_cm-1": 201, "symmetry": "Ag", "relative_intensity": null, "raman_active": true, "kinetic_energy": "O 76%, Se 24%", "motion": "turns SeO₃ groups"}, {"frequency_cm-1": 203, "symmetry": "Au", "relative_intensity": 8, "raman_active": false, "kinetic_energy": "O 71%, Se 17%", "motion": "turns SeO₃ groups"}, {"frequency_cm-1": 221, "symmetry": "Ag", "relative_intensity": null, "raman_active": true, "kinetic_energy": "O 74%, Se 26%", "motion": "turns SeO₃ groups"}, {"frequency_cm-1": 226, "symmetry": "Au", "relative_intensity": 6, "raman_active": false, "kinetic_energy": "O 81%", "motion": "turns SeO₃ groups"}, {"frequency_cm-1": 241, "symmetry": "Ag", "relative_intensity": null, "raman_active": true, "kinetic_energy": "O 80%, Se 20%", "motion": "turns SeO₃ groups"}, {"frequency_cm-1": 249, "symmetry": "Au", "relative_intensity": 9, "raman_active": false, "kinetic_energy": "Sc 70%, O 26%"}, {"frequency_cm-1": 263, "symmetry": "Au", "relative_intensity": 13, "raman_active": false, "kinetic_energy": "Sc 60%, O 36%"}, {"frequency_cm-1": 281, "symmetry": "Ag", "relative_intensity": null, "raman_active": true, "kinetic_energy": "O 96%", "motion": "turns SeO₃ groups"}, {"frequency_cm-1": 281, "symmetry": "Au", "relative_intensity": 49, "raman_active": false, "kinetic_energy": "Sc 63%, O 34%"}, {"frequency_cm-1": 297, "symmetry": "Au", "relative_intensity": 32, "raman_active": false, "kinetic_energy": "Sc 54%, O 33%"}, {"frequency_cm-1": 306, "symmetry": "Au", "relative_intensity": 17, "raman_active": false, "kinetic_energy": "O 63%, Sc 32%"}, {"frequency_cm-1": 308, "symmetry": "Ag", "relative_intensity": null, "raman_active": true, "kinetic_energy": "O 90%", "motion": "turns SeO₃ groups"}, {"frequency_cm-1": 336, "symmetry": "Au", "relative_intensity": 37, "raman_active": false, "kinetic_energy": "O 48%, Sc 48%", "motion": "stretches Sc–O"}, {"frequency_cm-1": 348, "symmetry": "Au", "relative_intensity": 5, "raman_active": false, "kinetic_energy": "Sc 44%, O 42%"}, {"frequency_cm-1": 353, "symmetry": "Ag", "relative_intensity": null, "raman_active": true, "kinetic_energy": "O 91%", "motion": "bends SeO₃ groups"}, {"frequency_cm-1": 394, "symmetry": "Ag", "relative_intensity": null, "raman_active": true, "kinetic_energy": "O 87%", "motion": "bends SeO₃ groups"}, {"frequency_cm-1": 398, "symmetry": "Au", "relative_intensity": 15, "raman_active": false, "kinetic_energy": "O 69%, Sc 21%", "motion": "bends SeO₃ groups"}, {"frequency_cm-1": 411, "symmetry": "Ag", "relative_intensity": null, "raman_active": true, "kinetic_energy": "O 92%", "motion": "bends SeO₃ groups"}, {"frequency_cm-1": 427, "symmetry": "Ag", "relative_intensity": null, "raman_active": true, "kinetic_energy": "O 90%", "motion": "bends SeO₃ groups"}, {"frequency_cm-1": 430, "symmetry": "Au", "relative_intensity": 16, "raman_active": false, "kinetic_energy": "O 81%", "motion": "bends SeO₃ groups"}, {"frequency_cm-1": 440, "symmetry": "Au", "relative_intensity": 11, "raman_active": false, "kinetic_energy": "O 78%", "motion": "bends SeO₃ groups"}, {"frequency_cm-1": 464, "symmetry": "Ag", "relative_intensity": null, "raman_active": true, "kinetic_energy": "O 82%, Se 18%", "motion": "bends SeO₃ groups"}, {"frequency_cm-1": 471, "symmetry": "Au", "relative_intensity": 26, "raman_active": false, "kinetic_energy": "O 61%, Se 20%, Sc 19%", "motion": "bends SeO₃ groups"}, {"frequency_cm-1": 518, "symmetry": "Au", "relative_intensity": 21, "raman_active": false, "kinetic_energy": "O 67%, Se 19%", "motion": "bends SeO₃ groups"}, {"frequency_cm-1": 524, "symmetry": "Ag", "relative_intensity": null, "raman_active": true, "kinetic_energy": "O 83%, Se 17%", "motion": "bends SeO₃ groups"}, {"frequency_cm-1": 669, "symmetry": "Au", "relative_intensity": 87, "raman_active": false, "kinetic_energy": "O 81%, Se 18%", "motion": "stretches Se–O antisymmetrically"}, {"frequency_cm-1": 687, "symmetry": "Ag", "relative_intensity": null, "raman_active": true, "kinetic_energy": "O 83%, Se 17%", "motion": "stretches Se–O antisymmetrically"}, {"frequency_cm-1": 701, "symmetry": "Au", "relative_intensity": 100, "raman_active": false, "kinetic_energy": "O 82%, Se 17%", "motion": "stretches Se–O antisymmetrically"}, {"frequency_cm-1": 709, "symmetry": "Au", "relative_intensity": 69, "raman_active": false, "kinetic_energy": "O 81%, Se 19%", "motion": "stretches Se–O antisymmetrically"}, {"frequency_cm-1": 720, "symmetry": "Ag", "relative_intensity": null, "raman_active": true, "kinetic_energy": "O 84%, Se 16%", "motion": "stretches Se–O antisymmetrically"}, {"frequency_cm-1": 726, "symmetry": "Ag", "relative_intensity": null, "raman_active": true, "kinetic_energy": "O 83%, Se 17%", "motion": "stretches Se–O antisymmetrically"}, {"frequency_cm-1": 731, "symmetry": "Au", "relative_intensity": 79, "raman_active": false, "kinetic_energy": "O 82%, Se 18%", "motion": "stretches Se–O antisymmetrically"}, {"frequency_cm-1": 829, "symmetry": "Ag", "relative_intensity": null, "raman_active": true, "kinetic_energy": "O 87%", "motion": "stretches Se–O"}, {"frequency_cm-1": 837, "symmetry": "Au", "relative_intensity": 23, "raman_active": false, "kinetic_energy": "O 91%", "motion": "stretches Se–O symmetrically"}, {"frequency_cm-1": 847, "symmetry": "Ag", "relative_intensity": null, "raman_active": true, "kinetic_energy": "O 91%", "motion": "stretches Se–O"}, {"frequency_cm-1": 859, "symmetry": "Au", "relative_intensity": 9, "raman_active": false, "kinetic_energy": "O 89%", "motion": "stretches Se–O symmetrically"}, {"frequency_cm-1": 882, "symmetry": "Ag", "relative_intensity": null, "raman_active": true, "kinetic_energy": "O 91%", "motion": "stretches Se–O"}]}, "ground_state": {"method": "r²SCAN", "program": "dft", "energy_above_hull_meV_per_atom": 0, "magnetic_order": "none"}, "notes_on_the_results": {"notes": ["The second strongest line, at 669 cm⁻¹, is 87% as strong as the strongest, so a small error could make them change places.", "The Born charges, as means over directions and each element's atoms, are 2.71 for Ba, 4.35 for Sc, 2.86 for Se and −1.90 for O."]}, "run_times": {"this_property": ["r²SCAN DFPT Γ-point phonons, permittivity and Born charges with their ground state (19 atoms, 36 k-points, further k-points of its own for the field's response): 62 s on 16 vCPUs (AMD EPYC)."]}}